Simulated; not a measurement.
{"film": "amorphous In–W oxide (In:W = 5:1)", "defect": "one added H", "series": "Added H atoms in amorphous In–W oxide (In:W = 5:1), from site to site", "method": "Plane-wave PAW DFT in our DFT code, at the one k-point (¼, ¼, ¼) and at the film's own fixed lattice. r²SCAN found the structures, with the middle of a smooth cutoff at 330 eV in the searches and then at 540 eV. HSE06, DD-PBE0 and HISS are single points at those structures, at 510 eV. DD-PBE0 has 1/ε∞ = 0.258 of exact exchange, by the film's calculated ε∞, and HISS is a double range-separated hybrid. An even number of electrons was relaxed without spin, and then tested for a lower magnetic state in r²SCAN, but in the hybrids' single points only at saddles with a narrow gap, and where W has about a fifth or more of r²SCAN's highest filled level. \"HSE06, relaxed\" is no single point, but has each structure converged again in HSE06. At each charge DFT relaxed starting structures about the site, and for a full shell that stayed there a learned potential proposed more. The lowest form at the site was taken, which needn't be the lowest in the cell. Where hops were searched, it then settled, step by step, into any lower minimum that it reaches with its electrons kept, either over less than 0.2 eV or, if that minimum is no hop away, by a way no higher than its lowest hop. Values are for the settled form unless they say otherwise. No search was made for single electrons on one or two W ions, which r²SCAN may not hold. H was searched throughout one sphere, of radius 3.5 Å about an O, so its forms lie at different places. At +1 it's a hydroxyl. At −1 it was searched as H⁻ on metal, and separately as a hydroxyl beside two electrons that metals trap within 4.2 Å of the H, and a level takes the lower of those in each method unless it says otherwise. That second search mostly began by drawing two metals together as the O between them made way, or by making room for a lone pair on any Sn, Sb or Ge. It had no learned potential, hops or settling, so how fast its form arises is unknown, and charge 0 wasn't started from it. A hop moves an O or H by over 1.5 Å to another site, or changes what an H is bonded to. It keeps any trapped electrons at every minimum and saddle on its way, and in r²SCAN has a barrier back of at least 0.15 eV. Its barrier is r²SCAN's highest saddle over the start, with no zero-point energy or correction for images. Where it has several, those within 0.1 eV of that one were tested too, and some lower ones, as where its prefactor is large. Its rate adds the waiting time over any of them that lengthens the wait by a quarter or more in some method. An untested one may still be the slowest. A rate is along that one way, and counts no time in any minimum but the start. A hop's end may fall further. A single hop may be undone, so these aren't the activation energies of diffusion. Climbing-image nudged elastic bands (NEBs) ran towards the likeliest neighbouring minima. A saddle was sought at each hump, and any that converged was relaxed down both sides, until saddles, or NEBs with no hump, joined the two ends, or a few rounds had run. The lowest hops found are given, with each sort of end in turn. Rates are from harmonic transition-state theory with quantum modes and no thermal expansion, times Skodje and Truhlar's tunnelling factor for a parabolic barrier. A prefactor is one saddle's rate divided by exp(−barrier/kT), so it includes the zero-point energy, which the barrier leaves out. Every method's rate has r²SCAN's prefactor, in which any other mode within 15 cm⁻¹ of zero counts as 15. The modes are the whole cell's, at the lower cutoff. Structures and charges are r²SCAN's. A metal counts as bonded to O and to H within 2.65 and 2.45 Å for In and 2.55 and 2.25 Å for W. A bond to O is broken or made if it passes that by 0.15 Å on both sides. Coordinates are in Å from the O, the vacant site, the H or the middle of two H.", "film's_making": "The film is modelled by 6 cubic and periodic cells of 165 atoms, with no surface and no hydrogen of their own. They're fully oxidised (In at +3, W at +6), so no cation dopes them, and they have no carriers. A learned potential cooled each from a melt, at 30 K/ps from 1,900 to 700 K, at no pressure. Its cations began mixed at random, and cells so small can't show whether they would separate. r²SCAN relaxed the cells to zero pressure, though a cube keeps a shear stress, mostly of 1 to 2 GPa, and aged them: it put a vacancy (neutral, and +2) or a proton at each O, or a hydride beside each metal atom, relaxed, undid that and relaxed again, and kept forms that were over 0.04 eV lower with no O–O or metal–metal bond. A wider search can still find lower ones. A sputtered or ALD film isn't made so, and its structure may differ.", "known_errors": "A random sample of defects was repeated, across some tens of amorphous oxides of In or Sn with various other cations. At the same structures, 55 r²SCAN barriers differed in VASP by 0.04 eV (root mean square; 5% of their mean). Against the RPA at the same structures, 227 barriers differed by 14% of their mean in r²SCAN, 8% in HSE06, 7% in DD-PBE0 and 18% in HISS (root mean squares). On average r²SCAN's were 7% lower, and HISS's 7% higher. The following tests are of the same methods in amorphous In–Ga–Zn oxides, and not in this film. At 34 sites r²SCAN's search was repeated with twice the effort and another seed. Of their 50 lowest barriers, 37 stayed within 0.05 eV. The rest moved by a median of 24%, and three several-fold, mostly as the defect began in another form. At the full cutoff and with opposite finite differences, 12 hops' r²SCAN prefactors moved by 0.08 of a decade (root mean square; 20%), but the harmonic approximation itself wasn't tested. Converged again in cells eight times as large, in r²SCAN at the lower cutoff, 61 barriers moved by 0.10 eV (root mean square; 12% of their mean), and most where the defect rearranges the film widely. Nine more had saddles whose filled level lay over r²SCAN's conduction edge or within 0.3 eV of it, and at least four of those ionised. Even with their electrons kept at the defect, the nine fell by 25% on average (17% in HSE06 at those structures), and two by over 75%. ", "lab_check": "Nothing that this method gives for defects in this film has been checked against measurements. Against six measured amorphous oxides with Sn or Mg, HSE06's gaps were on average 31% too narrow, and HISS's and DD-PBE0's 12 and 15% off (root mean squares). What follows is of the same method in oxides of In, Ga and Zn alone. We found no measurement of single hops in a film, or of H⁻'s, so only H⁺'s long-range diffusion was tested. For H⁺ in crystalline In₂O₃, HSE06's diffusivity at 450 °C was 6 times the measured one, within our bar of 30 times, but its activation energy was 44% (0.21 eV) too high, which misses our bar of 25%. In amorphous InGaZnO₄, HSE06's diffusivity (a geometric mean of eight cells) was off from four measured ones by a factor of 12 (from the logarithms' root mean square), within the bar of 30, being about 12 times too low at 100 °C and 19 times too high at 400. Its activation energy was 54% (0.44 eV) over the slope through those four, which misses the bar of 25%, and the other methods' were 46 to 68% over. The search was widened after the first comparison, in which HSE06 had a factor of 14 and 61%. The four are from one study, by way of a later paper's figure, of films rich in H whose ratio we took to be 1:1:1, and don't lie on one line: deuterium's slope up to 200 °C is 0.89 eV, and H's from 300 °C is 1.29. In crystalline ZnO, where we set no bar as measured slopes disagree, HSE06's diffusivity at 300 °C was about 85 times two measured ones, which traps may lower. Models of films' anneals and transistors' drift that were built on like calculations have missed their tests against measurements.", "cell": {"atoms": "In50 W10 O105", "side_Å": 13.13, "film's_density_g/cm³": 6.73}, "site": "cell 3, site 143, an O that was chosen at random, apart from its cell's others", "charges": [{"charge": "+1", "start": {"hydrogen_is": "a hydroxyl", "hydrogen": [{"nearest_O_Å": 0.978, "next_O_Å": 1.97, "between_those_O_Å": 2.84, "nearest_O's_metals": "In at 2.22 Å (5 O), In at 2.27 Å (6 O), In at 2.30 Å (6 O)", "Bader_charge_e": 0.62}]}, "search": "20 relaxations at neighbouring places, 27 NEBs and 30 saddles", "hops": [{"hop": "the proton moves to another O", "saddles_on_the_way": 1, "H_moves_Å": [2.14], "film's_change": {"furthest_move": "In by 0.26 Å"}, "saddle": {"its_unstable_mode_moves_most": "H", "hydrogen": [{"nearest_O_Å": 1.246, "next_O_Å": 1.31, "between_those_O_Å": 2.46, "nearest_O's_metals": "In at 2.16 Å (5 O), In at 2.20 Å (6 O), In at 2.26 Å (5 O)", "Bader_charge_e": 0.6}], "atoms_within_3.5_Å_of_the_moving_H_xyz": "H 0.00 0.00 0.00; O 1.05 0.65 -0.18; O -1.16 -0.38 -0.47; In 0.07 0.31 -2.12; In 0.95 2.49 0.94; O 0.74 -1.99 -1.97; O 2.00 -2.08 0.55; O -2.18 1.10 1.85; O -0.92 3.11 0.05; In -2.05 -1.96 -1.62; In -3.06 -0.58 1.01; O 0.49 1.79 2.81; O -0.45 -3.38 -0.06; In 3.30 0.83 -0.29", "imaginary_wavenumber_cm⁻¹": 1459}, "end": {"hydrogen_is": "a hydroxyl", "hydrogen": [{"nearest_O_Å": 0.97, "next_O_Å": 2.64, "between_those_O_Å": 3.0, "nearest_O's_metals": "In at 2.15 Å (5 O), In at 2.23 Å (6 O), In at 2.49 Å (6 O)", "Bader_charge_e": 0.59}]}, "end_over_the_start_eV": {"r²SCAN": 0.09, "HSE06": 0.11, "DD-PBE0": 0.11, "HISS": 0.11}, "barrier_eV": {"r²SCAN": 1.11, "HSE06": 1.21, "DD-PBE0": 1.22, "HISS": 1.37, "HSE06, relaxed": 1.2}, "barrier's_range_across_methods": {"eV": 0.26, "percent_of_their_mean": 21}, "zero-point_change_eV": -0.15, "rates": {"100 °C": {"prefactor_THz": 3000.0, "log10_of_the_rate_per_second": {"r²SCAN": 0.5, "HSE06": -0.9, "DD-PBE0": -1.1, "HISS": -3.0, "HSE06, relaxed": -0.7}, "range_in_decades": 3.5, "H's_rate_over_D's": 13.9}, "250 °C": {"prefactor_THz": 250.0, "log10_of_the_rate_per_second": {"r²SCAN": 3.7, "HSE06": 2.7, "DD-PBE0": 2.6, "HISS": 1.2, "HSE06, relaxed": 2.9}, "range_in_decades": 2.5, "H's_rate_over_D's": 4.2}, "400 °C": {"prefactor_THz": 98.0, "log10_of_the_rate_per_second": {"r²SCAN": 5.7, "HSE06": 4.9, "DD-PBE0": 4.8, "HISS": 3.7, "HSE06, relaxed": 5.0}, "range_in_decades": 2.0, "H's_rate_over_D's": 2.9}}, "notes": ["At the end, relaxing in HSE06 led to another structure, with a move of 0.5 Å, so that has no value."]}, {"hop": "the proton moves to another O", "saddles_on_the_way": 1, "H_moves_Å": [2.06], "film's_change": {"furthest_move": "O by 0.56 Å", "move_over_0.5_Å": "1 O and 1 In", "bonds_broken": "1 In–O", "bonds_made": "1 In–O"}, "saddle": {"its_unstable_mode_moves_most": "H", "hydrogen": [{"nearest_O_Å": 1.078, "next_O_Å": 1.42, "between_those_O_Å": 2.48, "nearest_O's_metals": "W at 1.87 Å (6 O)", "Bader_charge_e": 0.62}], "atoms_within_3.5_Å_of_the_moving_H_xyz": "H 0.00 0.00 0.00; O -0.59 -0.62 0.65; O 0.92 0.52 -0.95; W -1.46 -1.94 -0.35; In 2.09 -1.31 -0.69; O -1.95 -0.57 -1.62; O -1.17 2.32 0.12; In 0.92 2.47 0.00; O 0.08 -2.12 -1.75; In -0.18 0.11 -2.77; O 1.86 -1.60 1.39; In 1.13 -0.12 2.64; O 2.03 1.51 1.60; In -2.56 1.57 -1.27; O -0.62 -3.34 0.61", "imaginary_wavenumber_cm⁻¹": 220}, "end": {"hydrogen_is": "a hydroxyl", "hydrogen": [{"nearest_O_Å": 0.985, "next_O_Å": 1.77, "between_those_O_Å": 2.71, "nearest_O's_metals": "In at 2.24 Å (6 O), In at 2.25 Å (6 O), In at 2.28 Å (6 O)", "Bader_charge_e": 0.6}]}, "end_over_the_start_eV": {"r²SCAN": 0.7, "HSE06": 0.72, "DD-PBE0": 0.73, "HISS": 0.75, "HSE06, relaxed": 0.73}, "barrier_eV": {"r²SCAN": 1.13, "HSE06": 1.16, "DD-PBE0": 1.17, "HISS": 1.23, "HSE06, relaxed": 1.17}, "barrier's_range_across_methods": {"eV": 0.09, "percent_of_their_mean": 8}, "zero-point_change_eV": -0.08, "rates": {"100 °C": {"prefactor_THz": 38.0, "log10_of_the_rate_per_second": {"r²SCAN": -1.7, "HSE06": -2.1, "DD-PBE0": -2.2, "HISS": -3.0, "HSE06, relaxed": -2.2}, "range_in_decades": 1.3, "H's_rate_over_D's": 2.1}, "250 °C": {"prefactor_THz": 19.0, "log10_of_the_rate_per_second": {"r²SCAN": 2.4, "HSE06": 2.1, "DD-PBE0": 2.0, "HISS": 1.5, "HSE06, relaxed": 2.0}, "range_in_decades": 0.9, "H's_rate_over_D's": 1.7}, "400 °C": {"prefactor_THz": 13.0, "log10_of_the_rate_per_second": {"r²SCAN": 4.6, "HSE06": 4.4, "DD-PBE0": 4.3, "HISS": 3.9, "HSE06, relaxed": 4.4}, "range_in_decades": 0.7, "H's_rate_over_D's": 1.5}}}, {"hop": "the proton moves to another O", "saddles_on_the_way": 2, "at_the_highest": "H turns on its O", "H_moves_Å": [3.14], "film's_change": {"furthest_move": "O by 0.53 Å", "move_over_0.5_Å": "1 O", "bonds_broken": "1 In–O"}, "saddle": {"its_unstable_mode_moves_most": "H", "hydrogen": [{"nearest_O_Å": 0.97, "next_O_Å": 2.22, "between_those_O_Å": 3.04, "nearest_O's_metals": "In at 2.14 Å (5 O), In at 2.18 Å (6 O)", "Bader_charge_e": 0.55}], "atoms_within_3.5_Å_of_the_moving_H_xyz": "H 0.00 0.00 0.00; O -0.70 0.12 0.66; O 1.79 -1.24 -0.43; In 1.96 0.79 0.71; In -2.13 -0.40 -0.91; O 1.46 1.32 -1.35; O -0.72 -0.34 -2.45; In -0.94 1.80 1.96; In 0.45 -2.03 -2.07; O -1.33 -2.58 -0.88; O -0.09 -2.67 1.64; O -2.22 1.70 -1.45; O -0.51 3.20 0.46; O 1.19 1.94 2.35; In 0.25 1.26 -3.25", "imaginary_wavenumber_cm⁻¹": 550}, "end": {"hydrogen_is": "a hydroxyl", "hydrogen": [{"nearest_O_Å": 0.98, "next_O_Å": 1.93, "between_those_O_Å": 2.67, "nearest_O's_metals": "In at 2.18 Å (6 O), In at 2.28 Å (5 O), W at 2.31 Å (6 O)", "Bader_charge_e": 0.58}]}, "end_over_the_start_eV": {"r²SCAN": 0.84, "HSE06": 0.82, "DD-PBE0": 0.82, "HISS": 0.84}, "barrier_eV": {"r²SCAN": 1.14, "HSE06": 1.16, "DD-PBE0": 1.16, "HISS": 1.22, "HSE06, relaxed": 1.15}, "barrier's_range_across_methods": {"eV": 0.08, "percent_of_their_mean": 7}, "zero-point_change_eV": -0.03, "rates": {"100 °C": {"prefactor_THz": 15.0, "log10_of_the_rate_per_second": {"r²SCAN": -2.2, "HSE06": -2.4, "DD-PBE0": -2.5, "HISS": -3.4, "HSE06, relaxed": -2.3}, "range_in_decades": 1.1, "H's_rate_over_D's": 1.5}, "250 °C": {"prefactor_THz": 13.0, "log10_of_the_rate_per_second": {"r²SCAN": 2.1, "HSE06": 2.0, "DD-PBE0": 2.0, "HISS": 1.3, "HSE06, relaxed": 2.1}, "range_in_decades": 0.8, "H's_rate_over_D's": 1.4}, "400 °C": {"prefactor_THz": 13.0, "log10_of_the_rate_per_second": {"r²SCAN": 4.6, "HSE06": 4.4, "DD-PBE0": 4.4, "HISS": 3.9, "HSE06, relaxed": 4.5}, "range_in_decades": 0.6, "H's_rate_over_D's": 1.4}}, "notes": ["At the end, relaxing in HSE06 led to another structure, with a move of 0.7 Å, so that has no value."]}]}, {"charge": "−1", "start": {"hydrogen_is": "H on metal", "hydrogen": [{"nearest_O_Å": 2.449, "its_metals": "In at 1.92 Å (5 O), In at 1.92 Å (4 O)", "Bader_charge_e": -0.41}]}, "search": "22 relaxations at neighbouring places, 22 NEBs and 25 saddles", "hops": [{"hop": "H moves among the metals", "saddles_on_the_way": 1, "H_moves_Å": [3.02], "film's_change": {"furthest_move": "O by 0.84 Å", "move_over_0.5_Å": "2 O", "bonds_broken": "4 In–O", "bonds_made": "2 In–O"}, "saddle": {"its_unstable_mode_moves_most": "H", "hydrogen": [{"nearest_O_Å": 2.166, "its_metals": "In at 1.73 Å (4 O), In at 2.43 Å (6 O)", "Bader_charge_e": -0.33}], "atoms_within_3.5_Å_of_the_moving_H_xyz": "H 0.00 0.00 0.00; In 1.65 0.41 -0.28; O -1.45 1.02 1.24; O -1.95 -0.28 -1.03; In -0.46 -0.49 2.33; O 1.61 -0.12 1.92; O 1.05 0.14 -2.35; In -0.83 0.95 -2.34; O -2.36 -1.24 1.54; W -3.19 0.13 0.48; O 0.18 -2.85 -1.58; O 3.09 -1.15 -0.66; In -1.89 -2.28 -1.71", "imaginary_wavenumber_cm⁻¹": 331}, "end": {"hydrogen_is": "H on metal", "hydrogen": [{"nearest_O_Å": 2.447, "its_metals": "In at 1.95 Å (4 O), In at 2.00 Å (5 O)", "Bader_charge_e": -0.45}]}, "end_over_the_start_eV": {"r²SCAN": 0.49, "HSE06": 0.52, "DD-PBE0": 0.52, "HISS": 0.57, "HSE06, relaxed": 0.55}, "barrier_eV": {"r²SCAN": 0.85, "HSE06": 0.82, "DD-PBE0": 0.82, "HISS": 0.83, "HSE06, relaxed": 0.86}, "barrier's_range_across_methods": {"eV": 0.04, "percent_of_their_mean": 5}, "zero-point_change_eV": -0.02, "rates": {"100 °C": {"prefactor_THz": 38.0, "log10_of_the_rate_per_second": {"r²SCAN": 2.1, "HSE06": 2.5, "DD-PBE0": 2.5, "HISS": 2.4, "HSE06, relaxed": 2.0}, "range_in_decades": 0.5, "H's_rate_over_D's": 1.3}, "250 °C": {"prefactor_THz": 38.0, "log10_of_the_rate_per_second": {"r²SCAN": 5.4, "HSE06": 5.7, "DD-PBE0": 5.7, "HISS": 5.6, "HSE06, relaxed": 5.3}, "range_in_decades": 0.4, "H's_rate_over_D's": 1.3}, "400 °C": {"prefactor_THz": 38.0, "log10_of_the_rate_per_second": {"r²SCAN": 7.2, "HSE06": 7.5, "DD-PBE0": 7.4, "HISS": 7.4, "HSE06, relaxed": 7.2}, "range_in_decades": 0.3, "H's_rate_over_D's": 1.3}}}], "notes": ["1 of the lowest hops didn't hold at the full cutoff."]}], "note_on_the_runs": "A run of rough relaxations has up to four, with the time of all and the steps of the longest.", "run_times": ["rough r²SCAN relaxations of a search, in our DFT code, 11 runs (166 atoms): 216 to 1,795 s each on 4 vCPUs (AMD EPYC, Intel Xeon).", "rough r²SCAN bands, with their saddles and descents, in our DFT code, 49 runs (166 atoms): 193 to 7,589 s each on 4 vCPUs (AMD EPYC, Intel Xeon).", "r²SCAN saddle search and single point, in our DFT code, 5 runs (166 atoms): 274 to 1,050 s each on 8 vCPUs (AMD EPYC, Intel Xeon).", "single points in HSE06, DD-PBE0, HISS, with the search for lower states, in our DFT code, 10 runs (166 atoms): 44 to 131 s each on one H100.", "HSE06 saddle search and single point, in our DFT code, 5 runs (166 atoms): 33 to 42 s each on one H100.", "r²SCAN relaxation and single point, in our DFT code, 5 runs (166 atoms): 278 to 904 s each on 8 vCPUs (AMD EPYC, Intel Xeon).", "HSE06 relaxation and single point, in our DFT code, 5 runs (166 atoms): 24 to 31 s each on one H100.", "the whole cell's rough r²SCAN force constants, by finite differences, in our DFT code, 7 runs (166 atoms): 172 to 176 s each on one H100."]}